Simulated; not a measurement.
{"formula": "Ca2SnGeN4", "space_group": "Pmn2_1", "property": "Bader charges", "method": {"name": "r²SCAN, with Bader's analysis of the density", "program": "our DFT code", "known_error": "In our tests on over 100 crystals, our DFT code's and VASP's mean charges of an element differed by 0.01 e in the median, and by about 0.3 e at most, in perchlorates, where our DFT code's match a calculation with all the electrons."}, "notes": ["A Bader charge is not an oxidation state: in a salt it's usually smaller, and in an alloy it also counts how the atoms share the space.", "Our own script averages the atoms' charges, and gives any maximum of the density on a bond between two like atoms of a non-metal or metalloid to those atoms.", "The values leave out spin–orbit coupling.", "The remaining notes are on the crystal's structure and ground state.", "The gap in r²SCAN is typically 20 to 30% too narrow, by our tests."], "values": {"mean_charges_e": {"Ca": 1.48, "Sn": 1.93, "Ge": 2.01, "N": -1.72}, "mean_basin_volumes_Å3": {"Ca": 13.3, "Sn": 15.2, "Ge": 9.6, "N": 17.5}}, "structure": {"cell": {"a": 6.753, "b": 6.608, "c": 5.441}, "sites": [["Ca", "4b", 0.2484, 0.1703, 0], ["Sn", "2a", 0, 0.3564, 0.4799], ["Ge", "2a", 0, 0.6546, 0.9745], ["N", "2a", 0, 0.3951, 0.1025], ["N", "2a", 0, 0.6341, 0.6358], ["N", "4b", 0.234, 0.8088, 0.053]], "relaxed_in": "r²SCAN", "starting_structure": "a calculated one from the Alexandria database"}, "ground_state": {"method": "r²SCAN", "program": "our DFT code", "energy_above_hull_meV_per_atom": 96, "magnetic_order": "none"}, "run_times": {"this_property": ["Our DFT code, r²SCAN single point with Bader charges (16 atoms, 160 k-points): 35 s on 4 vCPUs (AMD EPYC)."]}}